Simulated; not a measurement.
{"formula": "LaPdZn2Si", "space_group": "Imm2", "property": "optical response and colour of a metal", "method": {"name": "r²SCAN", "program": "dft", "known_error": "In our tests on 21 metals, its reflectance near 633 nm missed the measured one by 4 percentage points in the median, but by 19 to 28 in copper, TiN and AuAl₂, and in an earlier test by 38 in VN."}, "notes": ["The spectrum is that of independent particles, without local fields or spin–orbit coupling. The free electrons' damping isn't calculated, but taken as 0.1 eV. The transitions between bands are smeared by 0.1 eV, and their lifetimes, which would smooth peaks and dips, are left out.", "A reflectance is a flat surface's at normal incidence, and the colour is that of its mirror reflection in daylight. They and ε are means over polarisations. The film is free-standing and has that mean ε, and the sunlight is AM1.5G. The sphere is far smaller than the wavelength, and a value for a range is a mean over photon energy.", "r²SCAN misplaces the f levels of La, so the transitions from or to them are unreliable.", "The lowest plasmon is taken as the first energy at which ε₁ rises through zero with an ε₂ under 2, or under 5 if that zero is sharp. The strongest peak of energy loss can lie far higher. Over 8 eV ε₁ often grazes zero, so the plasmon can be many eV wide, and another zero could have counted. Its energy hasn't been tested against measurement."], "structure": {"cell": {"a": 4.265, "b": 4.334, "c": 10.181}, "sites": [["La", "2a", 0, 0, 0], ["Pd", "2b", 0, 0.5, 0.263], ["Zn", "2a", 0, 0, 0.6193], ["Zn", "2b", 0, 0.5, 0.7514], ["Si", "2a", 0, 0, 0.3785]], "relaxed_in": "r²SCAN", "starting_structure": "a calculated one from the Alexandria database"}, "values": {"unscreened_plasma_energy_of_free_electrons_eV": 4.78, "least_unscreened_plasma_energy_over_polarisations_eV": 4.42, "polarisation_of_plasmon_and_onset": "along c", "lowest_plasmon_eV": 13.58, "interband_onset_eV": null, "reflectance_percent": {"450 nm": 46, "550 nm": 51, "633 nm": 56, "650 nm": 58}, "permittivity_at_633_nm": {"ε1": -4.6, "ε2": 15}, "interband_ε2": {"0.5 eV": 29, "0.75 eV": 36, "1 eV": 31, "1.25 eV": 25, "1.5 eV": 24, "2 eV": 14, "3 eV": 9.2, "5 eV": 9.1}, "plasmonic_quality_−ε1/ε2_at_633_nm": 0.31, "colour_CIELAB": {"L*": 77, "a*": 1, "b*": 5, "C*": 5}, "sunlight_absorbed_by_an_opaque_piece_percent": 42, "daylight_through_a_10_nm_film_percent": 32, "width_of_hyperbolic_range_eV": 0.0, "absorption_of_a_small_sphere_in_water_um2_per_um3": {"400 to 700 nm": 22, "700 to 1350 nm": 5.5}, "mean_interband_ε2_from_800_to_2500_nm": 30}, "ground_state": {"method": "r²SCAN", "program": "dft", "energy_above_hull_meV_per_atom": 38, "magnetic_order": "none"}, "notes_on_the_results": {"notes": ["The free electrons' plasma energy is 4.78 eV (4.4 along a, 4.4 along b and 5.4 along c). The plasmon is given for light polarised along c, where the crystal conducts best. That polarisation's ε₁ first rises through zero at 2.92 eV, but with an ε₂ of 8.2 that is too damped to count as a plasmon. The lowest zero that is sharp, or has little loss, is the plasmon at 13.58 eV.", "Up to 8 eV, the mean ε₂ of the transitions between bands has local peaks of 41 at 0.7 eV and 10 at 4.7 eV. For light polarised along c, the ε₂ of the transitions between bands is already over 1 at 0.3 eV, the lowest energy that is looked at, so no onset is given. A clear window, in which it stays under 1 just above the plasmon, is looked for only where the plasmon lies under 5 eV.", "At 633 nm, by axis, ε is −4.9 + 24i along a, −2.6 + 10i along b and −6.4 + 10i along c. Depending on the polarisation, it reflects 61% along a, 49% along b and 59% along c, a contrast of 12 points.", "The absorption of a small sphere of it in water has no strong, clear peak between 0.5 and 5 eV, but rises to 54 μm² per μm³ by 5 eV. The sphere's plasmon needs ε₁ near −3.5 and a small ε₂.", "From 2.93 eV to 4.20 eV, ε₁ is negative for one polarisation and positive for another, and that is the widest of several such stretches. But to count as hyperbolic it has to be larger in size than ε₂ in both, and no such range is 0.05 eV wide. Within that stretch it comes nearest at 3.27 eV, where ε is −1.6 + 9.0i along a, 0.87 + 6.4i along b and 1.5 + 8.3i along c."]}, "run_times": {"this_property": ["r²SCAN single point with independent-particle optics (5 atoms, 600 k-points, 75 bands, k·p interpolation between the k-points): 88 s on 4 vCPUs (AMD EPYC)."]}}